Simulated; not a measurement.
{"formula": "Na2WO4", "space_group": "Fd-3m", "property": "the electronic and static permittivities, Born charges and optical vibrations at Γ", "method": {"name": "a repeat of the dielectric response, starting from the crystal as relaxed in r²SCAN", "program": "VASP 6.6.1", "run_in": "r²SCAN", "the_first_calculation_was_run_in": "r²SCAN", "as_run": ["VASP calculated the response to a field from finite fields, and the vibrations at Γ from displacements in r²SCAN, for the crystal as our DFT code relaxed it."], "by_quantity": ["birefringence: r²SCAN, of the electrons alone, at long wavelengths; in size", "refractive index: r²SCAN, of the electrons alone, at long wavelengths"], "the_first_calculation_in_general": "Perturbation theory gives the electronic permittivity and, except in most magnets, the Born charges. Where it can't take the ground state's functional, another stands in. Harmonic vibrations give the ions' part. Against measurements, r²SCAN's electronic permittivity was typically 5% off (HSE06's 2%), at worst 31% high or 66% low, and the top frequency 3%. Across 120 crystals, r²SCAN's static permittivity was typically 4% off below 20, and 21% above. Our DFT code gives the electrons' response and force constants. A repeat uses VASP. Our own scripts take slopes where runs give only forces or Berry phases, impose symmetry and sum rules, find the modes, and apply Gonze and Lee's formulas.", "caveats": ["VASP's response to a field is on a fixed k-mesh, and unlike our DFT code's has no test of its own error."]}, "notes": ["VASP calculated the response to a field from finite fields, and the vibrations at Γ from displacements in r²SCAN, for the crystal as our DFT code relaxed it.", "VASP's response to a field is on a fixed k-mesh, and unlike our DFT code's has no test of its own error. We set its finite fields up to 2.5 times as strong as those from which VASP warns of tunnelling."], "structure": {"origin_choice": 2, "cell": {"a": 9.089}, "sites": [["Na", "16c", 0, 0, 0], ["W", "8b", 0.375, 0.375, 0.375], ["O", "32e", 0.2617, 0.2617, 0.2617]], "relaxed_in": "r²SCAN", "starting_structure": "a measured one from the Crystallography Open Database"}, "values": {"electronic_permittivity": 2.72, "static_permittivity": 5.5, "refractive_index": 1.649, "birefringence": 0, "lowest_optical_vibration_at_Γ_in_cm⁻¹": 96, "highest_vibration_at_Γ_without_the_longitudinal_shift_in_cm⁻¹": 949, "highest_vibration_at_Γ_with_the_longitudinal_shift_in_cm⁻¹": 949}, "notes_on_the_results": {"notes": ["Electronic permittivity ε∞, with the ions held: 2.72. Well below the gap and above the vibrations, the mean gives a refractive index of 1.649.", "Born charges in e, as means over directions: Na +1.22 (principal values +0.78, +1.44 and +1.44), W +3.32, O −1.44 (principal values −2.53, −0.89 and −0.89).", "Static permittivity, with the ions free and the cell held: 5.54. Of the 2.82 that the ions add to the mean, 1.03 comes from the vibration at 230 cm⁻¹ (kinetic energy 95% Na), 0.71 from that at 300 cm⁻¹ (83% O) and 0.63 from that at 171 cm⁻¹ (80% Na and 16% W). The polar vibrations' mean frequency, weighted by what each adds and taken over inverse squares, is 238 cm⁻¹.", "Optical vibrations at Γ, without the longitudinal shift, in cm⁻¹: 96 (×3), 129 (×3), 171* (×3), 176 (×3), 206 (×2), 230* (×3), 245 (×3), 286, 300* (×3), 317 (×2), 379 (×3), 386 (×2), 829 (×3), 844* (×3), 946, 949. Those marked * are infrared-active. The lowest one's kinetic energy is 82% W and 18% O, and the highest one's 100% O. With the field that a long polar wave brings, the polar vibrations reach 915 cm⁻¹ at most, so the highest frequency is still the 949 of one that isn't polar."]}, "run_times": {"this_calculation": ["VASP, r²SCAN finite-field permittivity and Born charges with their ground state (14 atoms, 3×3×3 k-mesh): 15 min on 16 vCPUs (Intel Xeon).", "VASP, r²SCAN forces in one displaced cell for Γ phonons, 6 runs (14 atoms, 4×4×4 k-mesh): 1.7 to 2.5 min each on 16 vCPUs, summing to 12 min.", "Together these used 7.3 vCPU-hours."]}}